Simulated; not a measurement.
{"formula": "SbI3", "space_group": "R-3", "property": "one free layer's structure and bands, and the energy to peel it off the crystal", "method": {"name": "r²SCAN+rVV10, with HSE06 for the gap that is marked so", "program": "dft", "known_error": "In our tests its exfoliation energies lay within the wide scatter of measurements for three crystals and 35% under the one measurement for a fourth, the gaps of 11 monolayers were on average a fifth narrower than tunnelling spectra give on a substrate (which itself narrows them), and the ionisation energies of three dichalcogenides were within 0.15 eV of the usual values on a substrate, so that with the narrow gaps their affinities came out 0.4 to 0.6 eV too large, while wide-gap BN's ionisation energy was 1.5 eV too small. Those tests were all without HSE06."}, "notes": ["The layer's other figures leave out spin–orbit coupling.", "The shortest contact between the crystal's layers is I–I.", "The layer was relaxed with about 14 Å of vacuum between its images, keeping its symmetry, and wasn't tested for distortions or unstable vibrations. Its cell is converged to about 0.3% by its stress, with any steps made between relaxations in fixed cells.", "The space group and the ground state are the bulk crystal's, as are the sizes of the errors in the later notes, though their warnings about the method hold for the layer too.", "The remaining notes are on the crystal's structure and ground state.", "The gap of a halide in r²SCAN+rVV10 is typically 25 to 35% too narrow, by our tests.", "With spin–orbit coupling a gap in r²SCAN+rVV10 is usually too narrow, so it needn't be nearer the real one than the gap without."], "caution": "Some of these results are doubtful; see the notes after them.", "values": {"exfoliation_energy_meV_per_Å2": 12.7, "exfoliation_energy_meV_per_atom": 76, "layer_band_gap_eV": 2.44, "layer_gap_is_direct": false, "layer_least_direct_gap_eV": 2.55, "layer_valence_top_at": "a point 0.5 of the way from Γ to M", "layer_conduction_bottom_at": "Γ", "layer_band_gap_hse06_eV": 2.79, "layer_band_gap_with_spin_orbit_eV": 2.06, "layer_ionisation_energy_eV": 6.3, "layer_electron_affinity_eV": 3.86, "layer_magnetic_order": "none", "layer_thickness_between_outermost_nuclei_Å": 3.55, "layer_strain_when_freed_percent": 0.3, "layer_spacing_in_the_crystal_Å": 6.9, "shortest_contact_between_layers_Å": 4.16}, "structure": {"free_layer": {"layer_group_in_its_standard_setting": "p-31m", "cell": {"a": 7.443, "b": 7.443, "gamma": 120.0}, "columns": ["element", "x", "y", "height_Å"], "atoms": [["Sb", 0.3333, 0.6667, 0.0], ["Sb", 0.6667, 0.3333, 0.0], ["I", 0.0, 0.6593, -1.777], ["I", 0.3407, 0.3407, -1.777], ["I", 0.6593, 0.0, -1.777], ["I", 0.0, 0.3407, 1.777], ["I", 0.3407, 0.0, 1.777], ["I", 0.6593, 0.6593, 1.777]], "relaxed_in": "r²SCAN+rVV10"}, "bulk_crystal": {"cell": {"a": 7.424, "c": 20.703}, "sites": [["Sb", "6c", 0, 0, 0.1683], ["I", "18f", 0.0058, 0.3366, 0.919]], "relaxed_in": "r²SCAN+rVV10", "starting_structure": "a measured one from the Crystallography Open Database"}}, "ground_state": {"method": "r²SCAN+rVV10", "program": "dft", "energy_above_hull_meV_per_atom": 0, "magnetic_order": "none"}, "notes_on_the_results": {"notes": ["Where the edges lie is less sure than the gap, since other valleys may come close.", "In HSE06, by the DFT code, at the same positions and without spin–orbit coupling, the layer's gap is 2.79 eV, indirect by 0.15 eV. The crystal's gap in HSE06 is 2.61 eV.", "In the DFT code's r²SCAN+rVV10, the layer's gap is 2.06 eV with spin–orbit coupling and 2.44 eV without."]}, "run_times": {"this_property": ["r²SCAN+rVV10 single point, 11 runs (8 atoms): from 9 s to 13 s (both of those: 36 k-points) on 4 vCPUs (AMD EPYC), summing to 2.0 min.", "r²SCAN+rVV10 relaxation in a fixed cell, 3 runs (8 atoms, 9 k-points, cell with vacuum): from 13 s (4 steps) to 19 s (5 steps) on 4 vCPUs (AMD EPYC), summing to 46 s.", "r²SCAN+rVV10 single point with band energies, 4 runs (8 atoms, 9 k-points, cell with vacuum): from 10 s (bands at 30 k-points) to 13 s (bands at 31 k-points) on 16 vCPUs (AMD EPYC), summing to 45 s.", "r²SCAN+rVV10 single point with band energies, 4 runs (8 atoms, 9 k-points, bands at 19 k-points, cell with vacuum): 23 to 27 s each on 4 vCPUs (AMD EPYC), summing to 98 s.", "HSE06 single point with band energies (8 atoms, 12 k-points, bands at 5 k-points, cell with vacuum): 39 s on 32 vCPUs (AMD EPYC).", "HSE06 single point with band energies (8 atoms, 3×3×3 k-mesh, bands at 6 k-points): 26 s on 16 vCPUs (AMD EPYC).", "r²SCAN+rVV10+SOC single point with band energies, 2 runs (8 atoms, 12 k-points, cell with vacuum): 28 s (bands at 11 k-points) and 91 s (with a search for the band edges over many further k-points) on 16 vCPUs (AMD EPYC).", "Together these used 89 vCPU-minutes."]}}